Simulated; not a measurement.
{"formula": "Hf2ON2", "space_group": "I4/mmm", "property": "point defect", "of": {"defect": "F on O's site"}, "method": {"name": "HSE06 supercell at one k-point, with the atoms held where r²SCAN left them after a search in PBEsol, and corrected for its size", "program": "VASP 6.6.1, with our DFT code for the band gap and the permittivities, and pydefect 0.10.1 for the correction", "known_error": "Twenty donors' levels were 0.13 eV from measured ones on average, but the eight deeper than 0.1 eV were 0.3 off and the worst 1.2."}, "notes": ["Charges from +1 to −1 were calculated, in a supercell of 60 atoms whose images lie 10.9 Å apart. There, at one mean-value k-point, away from Γ, VASP relaxed nine defect structures with PBEsol, and then, with r²SCAN, the best at each charge that the defect held. A relaxation stops, often at its first step in the second functional, once it is predicted to gain under 4 meV more in the first or 8 meV in the second, and that gain is counted. One that runs out of steps may have up to 50 meV left. The size correction (after Kumagai and Oba) uses a static permittivity of 6.4 to 15.0 by axis.", "VASP then ran HSE06 on four of the defect's structures and on the perfect cell, with the atoms held. Those are the states that were stable in r²SCAN or might become so, and the hybrid hasn't tested any other charge. The valence-band top is the perfect cell's highest level, moved by r²SCAN's step from its k-point to the true top, and the gap of 3.0 eV is HSE06's by our DFT code. These values leave out spin–orbit coupling, which hardly changes the ground state's gap.", "Only the nearest neighbours are listed, so longer bonds may be left out.", "The remaining notes are on the crystal's structure and ground state.", "The gap in r²SCAN is typically 20 to 30% too narrow, by our tests."], "caution": "Some of these results are doubtful; see the notes after them.", "values": {"host_band_gap_eV": 3.02, "stable_charges": [1, 0], "transition_levels": [{"charges": "+1/0", "above_valence_band_eV": 2.99, "below_conduction_band_eV": 0.04, "kind": "shallow donor"}]}, "structure": {"cell": {"a": 3.991, "c": 10.852}, "sites": [["Hf", "4e", 0, 0, 0.179], ["O", "2a", 0, 0, 0], ["N", "4d", 0, 0.5, 0.25]], "relaxed_in": "r²SCAN", "starting_structure": "a calculated one from the Open Quantum Materials Database"}, "ground_state": {"method": "r²SCAN", "program": "our DFT code", "energy_above_hull_meV_per_atom": 46, "magnetic_order": "none"}, "notes_on_the_results": {"notes": ["As the Fermi level rises through the gap, the defect's charge goes from +1 to 0. (+1/0) is shallow: no deeper state of its electron was found, and a hydrogen-like model with a calculated band mass of 0.36 free-electron masses binds it by roughly 0.038 eV. No negative state was found to be stable in the gap (though the crossing (+1/−1) lies only 0.43 eV inside the conduction band).", "Counting from the valence-band top, the study from r²SCAN's energies, in the same gap, has (+1/0) shallow, about 0.038 eV from the conduction-band bottom by a hydrogen-like model.", "At a charge of +1, it has 2 Hf at 2.04 Å, where O had 2 Hf at 1.94 Å.", "These further numbers aren't settled. Another state at a charge of 0 isn't counted, since some of the charge is in a band. If it is counted, then by HSE06's own states, at +1, 0 and −1, (+1/0) lies 0.31 eV inside the conduction band. The energy of so spread an electron depends on the cell. At its one k-point, the perfect crystal's lowest empty level lies 0.74 eV above the conduction-band bottom, and the electron gains up to 0.13 eV by exchange with itself.", "A shallow level's depth isn't the hybrid's own, since the model takes its mass and permittivity from the study in r²SCAN. HSE06 often makes so wide a gap too narrow, by a few tenths of an eV or, in the widest, by over 2 eV, so levels may lie further from one edge or both than is given, and one just inside the true gap may be missed.", "The remaining notes are on the crystal's structure and ground state.", "The crystal's relaxation began in space group C2/m with 5 atoms in the primitive cell, and ended within 0.03 Å of the higher symmetry of space group I4/mmm.", "The crystal lies 46 meV per atom above another structure of this formula, one from the Materials Project in space group P1."]}, "run_times": {"this_property": ["Our DFT code, r²SCAN single point, 2 runs (5 atoms): 4 s (128 k-points) and 6 s (512 k-points) on 4 vCPUs (AMD EPYC).", "Our DFT code, HSE06 single point with band energies (5 atoms, 128 k-points, bands at 5 k-points): 42 s on 16 vCPUs (AMD EPYC).", "Our DFT code, r²SCAN single point with band energies (5 atoms, 243 k-points, bands at 4 k-points): 5 s on 4 vCPUs (AMD EPYC).", "Our DFT code, r²SCAN DFPT Γ-point phonons, permittivity and Born charges with their ground state (5 atoms, 192 k-points, 768-point k-mesh for the field's response in a reduced basis, 2,160-point k-mesh for the sum of the electric susceptibility): 2.3 min on 16 vCPUs (AMD EPYC).", "pydefect, finite-size charge corrections, 10 runs: 2 to 3 s each on 4 vCPUs, summing to 21 s.", "Its runs, timed or not, include those on the perfect crystal, and the semilocal search for the defect's structures."]}}